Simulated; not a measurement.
{"formula": "Cs2Sb4O11", "space_group": "C2/m", "property": "band gap under pressure", "method": {"name": "r²SCAN, from cells of slightly less and more volume with the shape and atoms relaxed, at 0 K", "program": "dft", "known_error": "In our tests of r²SCAN on nine mostly stiff crystals without moments, the gap's dE/d ln V was on average 1.0 eV from the measured one and its dE/dP 7 meV per GPa, though a soft crystal's error per GPa can be many times that."}, "notes": ["The slopes leave out spin–orbit coupling, which can change them.", "The remaining notes are on the crystal's structure and ground state.", "The gap in r²SCAN is typically 20 to 30% too narrow, by our tests."], "structure": {"cell": {"a": 19.755, "b": 7.665, "c": 7.335, "beta": 96.34}, "sites": [["Cs", "4i", 0.0051, 0, 0.2508], ["Cs", "4i", 0.2265, 0, 0.0033], ["Sb", "4i", 0.4239, 0, 0.381], ["Sb", "4i", 0.4288, 0, 0.8991], ["Sb", "8j", 0.1742, 0.2444, 0.44], ["O", "4g", 0, 0.332, 0], ["O", "4i", 0.1598, 0, 0.3734], ["O", "4i", 0.3335, 0, 0.4875], ["O", "4i", 0.3847, 0, 0.1282], ["O", "4i", 0.4773, 0, 0.6532], ["O", "8j", 0.0905, 0.2491, 0.5736], ["O", "8j", 0.1268, 0.3032, 0.1968], ["O", "8j", 0.2385, 0.2152, 0.6644]], "relaxed_in": "r²SCAN", "starting_structure": "a measured one from the Crystallography Open Database"}, "values": {"gap_slope_with_pressure_meV_per_GPa": 88.3, "gap_slope_with_log_volume_eV": -7.64, "least_direct_gap_slope_with_log_volume_eV": -7.76, "hydrostatic_bulk_modulus_GPa": 86.5}, "ground_state": {"method": "r²SCAN", "program": "dft", "energy_above_hull_meV_per_atom": 0, "band_gap_eV": 2.74, "band_gap_with_spin_orbit_eV": 2.74, "magnetic_order": "none"}, "notes_on_the_results": {"notes": ["With 2% less and more volume (steps of 0.02 in ln V), and the shape and atoms relaxed, the pressure changes by +1.80 and −1.66 GPa, which is a bulk modulus of 86.5 GPa. Each 1% of volume changes a by 0.43%, b by 0.29% and c by 0.31%, and the angles too.", "The r²SCAN gap changes by +153 meV when squeezed and by −153 meV when stretched, so dE/d ln V is −7.64 eV and dE/dP is 88.3 meV per GPa.", "The least direct gap changes by +155 meV when squeezed and by −155 meV when stretched, so its dE/d ln V is −7.76 eV and its dE/dP is 89.7 meV per GPa."]}, "run_times": {"this_property": ["r²SCAN relaxation in a fixed cell, 7 runs (34 atoms, 75 k-points): from 18 s (4 steps) to 2.7 min (7 steps) on 16 vCPUs, summing to 6.2 min.", "r²SCAN single point with band energies, 3 runs (34 atoms): from 8 s (24 k-points, bands at 33 k-points) to 12 s (15 k-points, bands at 27 k-points) on 16 vCPUs (AMD EPYC), summing to 28 s.", "Together these used 1.8 vCPU-hours."]}}